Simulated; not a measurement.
{"material": "amorphous In₂O₃", "defect": "S in place of O", "method": "These results are calculated by density functional theory, in the hybrid HSE06 unless a key names another functional. The film is modelled by 6 periodic cells, with no surface, which were chosen from 8 for a low energy and a wide gap. First the learned potential PET-MAD-S 1.6 quenched them from the melt at about 60 K/ps, with springs to keep hot anions from pairing. r²SCAN then aged each by keeping whichever of over 100 local disturbances lowered it, and r²SCAN+rVV10 relaxed it to zero stress. Plain r²SCAN then relaxed its atoms once more. Each site is a random O atom of a cell. The film only relaxes about the defect, and isn't melted or annealed with it, so an impurity that was there during growth may be bonded otherwise. Our plane-wave PAW DFT code relaxed each charge at fixed volume and spin, first in r²SCAN (500 eV) from distorted starts and from the neighbouring charges' structures, and then in HSE06 (450 eV) from the best of those, at the k-point (¼, ¼, ¼), with Γ too for the band edges. Spin–orbit coupling and zero-point motion are left out. Charged cells have Kumagai and Oba's correction, and vertical levels that of Gake et al., both in our own code, with the film's dielectric constants from perturbation theory in r²SCAN, at Γ in one to three of its cells.", "known_error": "In our tests, mostly on vacancies, H and main-group guests in oxides and nitrides, a site's thermodynamic level in HSE06 moved by 0.05 eV in VASP at the same structures (root mean square), by 0.2 in a cell four times as large, and by 0.2 with 60% more starts, which moved a mean of six sites by 0.1. Most hardly moved, and a few by 1 eV or more. Those starts moved HSE06's vertical levels by 0.4 eV, and formation energies in both HSE06 and r²SCAN by 0.2, apart from two sites in Si₃N₄. Where we compared them, HSE06's gaps of such cells lay from about 1.5 eV under measured ones (SiO₂ and AlN) to about 1 over (Nb₂O₅), so whether a level near an edge is in a real film's gap isn't settled.", "check_against_measurements": "In HSE06, eleven vertical levels in amorphous oxides were 0.9 eV from measured absorption, photoemission and detrapping energies (root mean square), which misses our bar of 0.6, though an absorption also has the attraction that these leave out. The error in a change was 1.2 eV, against 2.1 for predicting none. HSE06's thermodynamic levels in two silicate glasses failed against redox potentials in melts: under 80% of pairs were in order, and changes were worse than predicting none. A melt compensates each charge and these cells don't, and the errors follow the defect's charge, by about 1 eV for each unit.", "definitions": "A level is the Fermi level at which two relaxed charges are equal in energy, whatever barrier lies between them. A vertical level keeps the atoms of its first charge, and has no attraction between electron and hole. Each method's edges are its own highest filled and lowest empty levels of the same cell with nothing added. They can be tail states, and they and the film's own traps can lie on the miscoordinated atoms that a fast quench leaves. U is the level at which a charge gains an electron less that at which it loses one. It is given only at sites where every carrier is on or beside the defect, so its mean needn't be the difference of the mean levels. A carrier counts as spread if under about half of it lies in a sphere of 15 atoms' volume. So small a cell can't hold a shallow, hydrogen-like state. A state with no unpaired electron is spin-restricted. Each method has its own state of each charge, which is the lowest that it found, except that one with a spread carrier has to be 0.7 eV lower to count, and one with a carrier trapped elsewhere 0.5 eV. Charges that weren't tried can be lower, as the film itself can trap further carriers. A bond is any contact within 0.45 Å of the covalent radii's sum that no third atom bridges at over 80°. Formation energies have the Fermi level at the method's own valence edge, and exchange atoms with orthorhombic S₈ and O₂ molecules. They leave out what the glass itself gained, where undoing the defect shows a gain.", "charges_tried": ["+2", "+1", "0", "−1"], "sites": 6, "levels": [{"charges": "+2/+1", "above_valence_edge_in_hse06_ev": {"mean": 2.54, "standard_deviation": 0.31, "sites": 6}, "below_conduction_edge_in_hse06_ev": {"mean": -0.42, "standard_deviation": 0.31, "sites": 6}, "above_valence_edge_by_site_in_hse06_ev": [2.55, 3.09, 2.47, 2.2, 2.6, 2.31], "above_valence_edge_in_r2scan_ev": {"mean": 1.5, "standard_deviation": 0.3, "sites": 6}, "notes_on_hse06": ["At all 6 sites it lies above the conduction edge, so charge +1 is at best metastable."]}, {"charges": "+1/0", "above_valence_edge_in_hse06_ev": {"mean": 1.02, "standard_deviation": 0.1, "sites": 6}, "below_conduction_edge_in_hse06_ev": {"mean": 1.1, "standard_deviation": 0.15, "sites": 6}, "above_valence_edge_by_site_in_hse06_ev": [1.15, 1.08, 1.05, 0.98, 0.86, 0.99], "above_valence_edge_in_r2scan_ev": {"mean": 0.41, "standard_deviation": 0.11, "sites": 6}}, {"charges": "0/−1", "above_valence_edge_in_hse06_ev": null, "below_conduction_edge_in_hse06_ev": null, "above_valence_edge_by_site_in_hse06_ev": [null, null, null, null, null, null], "notes_on_hse06": ["At all 6 sites there is no value, as a carrier is spread over the cell at charge −1."]}, {"charges": "+2/0", "above_valence_edge_in_hse06_ev": {"mean": 1.78, "standard_deviation": 0.18, "sites": 6}, "below_conduction_edge_in_hse06_ev": {"mean": 0.34, "standard_deviation": 0.19, "sites": 6}, "above_valence_edge_by_site_in_hse06_ev": [1.85, 2.09, 1.76, 1.59, 1.73, 1.65], "above_valence_edge_in_r2scan_ev": {"mean": 0.96, "standard_deviation": 0.2, "sites": 6}}], "vertical_levels": [{"from_charge": "+1", "to_charge": "+2", "above_valence_edge_in_hse06_ev": {"mean": -0.16, "standard_deviation": 0.34, "sites": 6}, "below_conduction_edge_in_hse06_ev": {"mean": 2.28, "standard_deviation": 0.34, "sites": 6}, "above_valence_edge_by_site_in_hse06_ev": [-0.06, 0.47, -0.42, -0.32, -0.17, -0.45], "notes_on_hse06": ["At 5 of the 6 sites it lies within the valence band."]}, {"from_charge": "+1", "to_charge": "0", "above_valence_edge_in_hse06_ev": {"mean": 2.37, "standard_deviation": 0.18, "sites": 5}, "below_conduction_edge_in_hse06_ev": {"mean": -0.25, "standard_deviation": 0.25, "sites": 5}, "above_valence_edge_by_site_in_hse06_ev": [2.63, null, 2.28, 2.27, 2.19, 2.48], "notes_on_hse06": ["At 4 of the 6 sites it lies within the conduction band.", "At 1 of the 6 sites there is no value, as a carrier lay away from the defect, the orbital nearest the gap wasn't the defect's, the changed state wasn't found on it, or a calculation failed. The mean leaves such sites out."]}, {"from_charge": "0", "to_charge": "+1", "above_valence_edge_in_hse06_ev": {"mean": 0.06, "standard_deviation": 0.12, "sites": 2}, "below_conduction_edge_in_hse06_ev": {"mean": 2.09, "standard_deviation": 0.04, "sites": 2}, "above_valence_edge_by_site_in_hse06_ev": [null, -0.03, 0.14, null, null, null], "notes_on_hse06": ["At 4 of the 6 sites there is no value, as a carrier lay away from the defect, the orbital nearest the gap wasn't the defect's, the changed state wasn't found on it, or a calculation failed. The mean leaves such sites out.", "At 1 of the 6 sites it lies within the valence band."]}], "u_by_charge_in_hse06_ev": {"+1": {"mean": -1.52, "standard_deviation": 0.3, "sites": 6}}, "states_in_hse06": [{"charge": "+2", "sites_by_where_its_carriers_lie": {"on or beside the defect": 6}, "sites_where_it_is_the_lowest_of_the_charges_tried_somewhere_in_the_gap": 6, "sites_by_unpaired_electrons": {"0": 6}, "sites_with_a_new_bond_between_anions": {"O–S": 6}, "bonds_of_the_added_S": {"In": {"mean_number": 2.7, "mean_length_angstrom": 2.55}, "O": {"mean_number": 1.0, "mean_length_angstrom": 1.65}}, "formation_energy_in_r2scan_ev": {"mean": 0.93, "standard_deviation": 0.62, "sites": 6}}, {"charge": "+1", "sites_by_where_its_carriers_lie": {"on or beside the defect": 6}, "sites_where_it_is_the_lowest_of_the_charges_tried_somewhere_in_the_gap": 0, "sites_by_unpaired_electrons": {"1": 6}, "sites_by_element_with_most_spin": {"O": 4, "S": 2}, "spin_on_the_added_S_where_the_state_has_unpaired_electrons": {"mean": 0.4, "standard_deviation": 0.13, "sites": 6}, "bonds_of_the_added_S": {"In": {"mean_number": 3.8, "mean_length_angstrom": 2.58}}, "formation_energy_in_r2scan_ev": {"mean": 2.44, "standard_deviation": 0.55, "sites": 6}}, {"charge": "0", "sites_where_it_is_the_lowest_of_the_charges_tried_somewhere_in_the_gap": 6, "sites_by_unpaired_electrons": {"0": 6}, "bonds_of_the_added_S": {"In": {"mean_number": 4.2, "mean_length_angstrom": 2.51}}, "formation_energy_in_r2scan_ev": {"mean": 2.85, "standard_deviation": 0.51, "sites": 6}}, {"charge": "−1", "sites_by_where_its_carriers_lie": {"some spread over the cell": 6}, "sites_where_it_is_the_lowest_of_the_charges_tried_somewhere_in_the_gap": 0}], "film": {"cells": 6, "atoms_in_a_cell": {"In": 42, "O": 63}, "atoms_of_all_its_cells_by_number_of_bonds_in_r2scan": {"In": {"4": 3, "5": 90, "6": 153, "7": 6}, "O": {"3": 90, "4": 288}}, "density_in_r2scan_rvv10_g_per_cm3": 7.04, "static_dielectric_constant_in_r2scan": 15.31, "electronic_dielectric_constant_in_r2scan": 4.63, "gap_in_hse06_ev": 2.12, "gap_in_r2scan_ev": 1.12, "cells_found_to_trap_one_hole_stably_with_nothing_added_in_hse06": "6 of 6", "level_of_that_hole_above_valence_edge_in_hse06_ev": {"mean": 0.68, "standard_deviation": 0.09, "sites": 6}, "cells_found_to_trap_one_electron_stably_with_nothing_added_in_hse06": "0 of 6"}, "run_times": ["a batch of r²SCAN relaxations in our DFT code, 122 runs (105 atoms): 16 to 788 s each on 16 vCPUs (AMD EPYC, Intel Xeon).", "a batch of r²SCAN single points in our DFT code, 6 runs (105 atoms): 11 to 14 s each on 16 vCPUs (AMD EPYC).", "a batch of HSE06 relaxations in our DFT code, 42 runs (2 to 105 atoms): 22 to 1,010 s each on 16 vCPUs (AMD EPYC, Intel Xeon).", "a batch of HSE06 single points in our DFT code, 12 runs (105 atoms): 35 to 572 s each on 16 vCPUs (AMD EPYC)."]}